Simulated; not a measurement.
{"formula": "ZnNiAl4O8", "space_group": "R3m", "property": "effective masses", "method": {"name": "r²SCAN+U without spin–orbit coupling or phonons, as the bare bands' conductivity masses, averaged over each edge's carriers at 300 K", "program": "The DFT code and BoltzTraP2 26.3.1"}, "notes": ["A carrier's mass is the harmonic mean over directions.", "The distance to the next band is the least at one k-point, among the states within 0.1 eV of the edge.", "The masses are averaged over magnetic domains.", "The moments are held in their order, which a real crystal may have lost at 300 K. Another order, even of nearly the same energy, can halve or double a heavy mass.", "Values are capped at 50 mₑ. A heavier mass is only rough, and the interpolation's noise can make it far too light.", "These masses can depend strongly on the U, and with the same U two codes differed by a quarter in one of our tests. Real carriers in such a crystal may hop as small polarons, which are left out.", "The remaining notes are on the crystal's structure and ground state.", "In our tests on oxides of divalent Mn or Ni, the gap in r²SCAN with a U was mostly too narrow, by up to 1.8 eV.", "r²SCAN+U can choose the wrong magnetic order, or give one to a crystal that really has none."], "caution": "Some of these results are doubtful; see the notes after them.", "values": {"electron_mass_mₑ": 17, "electron_masses_by_direction_mₑ": {"in the ab plane": 12, "along c": "over 50"}, "electron_density_of_states_mass_mₑ": 18, "effective_density_of_conduction_states_at_300_K_per_cm3": 1.9e+21, "distance_to_the_next_conduction_band_of_its_spin_eV": 0.04, "hole_mass_mₑ": 2.2, "hole_masses_by_direction_mₑ": {"in the ab plane": 6.5, "along c": 0.92}, "hole_density_of_states_mass_mₑ": 3.4, "effective_density_of_valence_states_at_300_K_per_cm3": 1.6e+20, "distance_to_the_next_valence_band_of_its_spin_eV": 0.41}, "structure": {"cell": {"a": 5.697, "c": 14.111}, "sites": [["Zn", "3a", 0, 0, 0], ["Ni", "3a", 0, 0, 0.2532], ["Al", "3a", 0, 0, 0.625], ["Al", "9b", 0.1669, 0.8331, 0.4589], ["O", "3a", 0, 0, 0.3919], ["O", "3a", 0, 0, 0.861], ["O", "9b", 0.1477, 0.8523, 0.713], ["O", "9b", 0.1845, 0.8155, 0.2033]], "relaxed_in": "r²SCAN+U (U = 2.4 eV on Ni)", "starting_structure": "a calculated one, made by putting other elements into a structure from the Materials Project or the Crystallography Open Database and relaxing it with the learned potential PET-OMat"}, "ground_state": {"method": "r²SCAN+U", "program": "dft", "energy_above_hull_meV_per_atom": 31, "magnetic_order": "antiferromagnetic"}, "notes_on_the_results": {"notes": ["Electrons: 11.9 mₑ in the ab plane and 260 along c, with a harmonic mean of 17.4. Their density-of-states mass, with all bands and valleys, is 18.1 mₑ. At the edge's own wavevector, the next band of its spin lies 0.12 eV higher. Among the states within 0.1 eV of the edge, that vertical distance falls to about 0.04 eV.", "The magnetic cell is twice as large as the crystal's primitive cell. That folds the bands, so the next band can be the same one, brought from another wavevector.", "The remaining notes are on the crystal's structure and ground state.", "The crystal's structure is within 0.1 Å of space group F-43m.", "The crystal's relaxation began in space group F-43m with 14 atoms in the primitive cell, and didn't keep that symmetry."], "on_the_method": {"known_error": "We have no test on magnets or on bands as narrow as its electrons', whose masses depend strongly on the functional and the U, and whose real carriers often hop as small polarons."}}, "run_times": {"this_property": ["r²SCAN+U single point with band energies, 6 runs (28 atoms, 200 k-points, spin-polarised): from 28 s (bands at 1 k-point) to 2.0 min (bands at 320 k-points) on 16 vCPUs (AMD EPYC), summing to 8.8 min.", "BoltzTraP2, band interpolation and Boltzmann transport (28 atoms, 8 bands, 535 irreducible k-points): 12 s on 4 vCPUs (AMD EPYC).", "Together these used 2.4 vCPU-hours."]}}